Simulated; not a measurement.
{"formula": "Ti3IrN", "space_group": "Cmcm", "property": "electric field gradients and quadrupole couplings", "method": {"name": "r²SCAN", "program": "dft", "known_error": "These runs use's own PAW data, which differ from the ground state's."}, "notes": ["The gradients are for atoms at rest. Vzz is the tensor's principal value of largest size. A coupling is the size of eQVzz/h, for the isotope's tabulated quadrupole moment Q (Stone, IAEA, INDC(NDS)-0833, 2021). A site's number counts its element's sites in the structure's order.", "Spin–orbit coupling is left out, which can move the gradients at and beside Ir. In our tests it moved some heavy elements' by next to nothing, and Bi's in Bi₂Se₃ by over half."], "caution": "Some of these results are doubtful; see the notes after them.", "values": {"sites": {"Ti1": {"Vzz_1e21_V_per_m2": 3.3, "asymmetry": 0.33, "isotope": "49Ti", "quadrupole_coupling_size_MHz": 19.7, "highest_NQR_line_MHz": 4.18}, "Ti2": {"Vzz_1e21_V_per_m2": 3.18, "asymmetry": 0.71, "isotope": "49Ti", "quadrupole_coupling_size_MHz": 19.0, "highest_NQR_line_MHz": 3.85}, "Ir": {"Vzz_1e21_V_per_m2": -18.0, "asymmetry": 0.78, "Vzz_axis": "along c", "isotope": "191Ir", "quadrupole_coupling_size_MHz": 356, "highest_NQR_line_MHz": 195}, "N": {"Vzz_1e21_V_per_m2": -0.4, "asymmetry": 0.75, "isotope": "14N", "quadrupole_coupling_size_MHz": 0.2, "highest_NQR_line_MHz": 0.187}}}, "structure": {"cell": {"a": 2.986, "b": 10.969, "c": 8.204}, "sites": [["Ti", "4c", 0, 0.047, 0.25], ["Ti", "8f", 0, 0.3732, 0.0519], ["Ir", "4c", 0, 0.7432, 0.25], ["N", "4a", 0, 0, 0]], "relaxed_in": "r²SCAN", "starting_structure": "a calculated one from the Alexandria database"}, "ground_state": {"method": "r²SCAN", "program": "dft", "energy_above_hull_meV_per_atom": 12, "magnetic_order": "none"}, "notes_on_the_results": {"notes": ["By Löwdin's projections in the DFT code, Ir's d orbitals hold 7.97 electrons, and dxy + dx²−y² − (dxz + dyz)/2 − dz² is −0.06, with z along the axis of Vzz. These counts move charge from anions to cations, so they compare only between sites with like neighbours, and to about 0.03 electron. A positive imbalance makes Vzz more positive, but uneven p orbitals, which aren't counted, often outweigh it.", "The gradient at Ir is less sure than the known error says.", "At Ti1, Ti2 and N, a coarser mesh of k-points may change the gradient by up to a quarter, or by 0.04 × 10²¹ V/m² where it is small.", "The remaining notes are on the crystal's structure and ground state.", "The crystal lies 12 meV per atom above another structure of this formula, one from Alexandria in space group Imma."]}, "run_times": {"this_property": ["r²SCAN single point with electric field gradients (10 atoms, 2,916 k-points): 83 s on 4 vCPUs (Intel Xeon).", "r²SCAN single point with electric field gradients on a coarser k-mesh as a check (10 atoms, 1,470 k-points): 33 s on 4 vCPUs (Intel Xeon).", "r²SCAN single point (10 atoms, 648 k-points): 28 s on 4 vCPUs (AMD EPYC).", "Together these used 9.6 vCPU-minutes."]}}